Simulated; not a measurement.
{"formula": "AgCuPO4", "space_group": "I-4", "property": "relaxed structure and formation energy", "method": {"name": "r²SCAN", "program": "dft", "known_error": "On oxides and halides in our tests, it missed measured formation enthalpies by 0.07 eV per atom and volumes by 1% on average. Its competing phases and elements may have used any of our builds. Put on one zero, their energies agreed within 0.13 meV per atom in nine of ten, but about one magnetic run in fifty ended in another state."}, "notes": ["A learned potential took the relaxation's first steps, and DFT finished it. No distortion of lower symmetry was looked for, except any that an order of spins or orbitals brings, so the crystal may be unstable against one.", "The hull is built from a list of measured and predicted phases of these elements, in the same method. Most of those were relaxed by a learned potential and then loosely by DFT, which in a few left the potential's cell as it was.", "In our tests the cohesive energies of 22 transition metals missed by 0.4 eV per atom on average, and a compound carries its elements' errors in proportion.", "The formation energy is relative to fcc Ag, fcc Cu, black P (measured enthalpies usually start from red P or else from white P, which lies higher) and O₂ molecules.", "r²SCAN binds monovalent Cu in oxides too weakly against divalent Cu and the metal, by about 0.1 eV for each Cu atom in our test against measurement. So it makes Cu₂O unstable against CuO and Cu, though the real one is stable.", "Its gap is called direct or indirect in the zone of the magnetic cell, which is 4 times as large as the crystal's primitive cell and folds its bands.", "r²SCAN can choose the wrong magnetic order, or give one to a crystal that really has none."], "caution": "Some of these results are doubtful; see the notes after them.", "structure": {"cell": {"a": 5.528, "c": 5.864}, "sites": [["Ag", "2a", 0, 0, 0], ["Cu", "2b", 0, 0, 0.5], ["P", "2c", 0, 0.5, 0.25], ["O", "8g", 0.1309, 0.3091, 0.3984]], "relaxed_in": "r²SCAN", "before_relaxation": {"source": "a calculated one from the Alexandria database", "space_group": "I-4", "cell": {"a": 5.539, "c": 6.173}, "sites": [["Ag", "2a", 0, 0, 0], ["Cu", "2b", 0, 0, 0.5], ["P", "2c", 0, 0.5, 0.25], ["O", "8g", 0.1358, 0.3101, 0.3917]]}}, "values": {"formation_energy_eV_per_atom": -1.471, "energy_above_hull_meV_per_atom": 31, "cohesive_energy_eV_per_atom": 4.54, "band_gap_eV": 0.68, "gap_is_direct": false, "least_direct_gap_eV": 0.81, "density_g_per_cm3": 4.94, "volume_Å3_per_atom": 12.8, "magnetic_order": "antiferromagnetic", "kind_of_order_is_decided_in_this_method": true, "net_moment_μB_per_formula_unit": 0.0, "dimensions_of_bonding": 3, "is_polar": false, "nearest_neighbours_Å": {"P–O": 1.55, "Cu–O": 1.95, "Ag–O": 2.37}, "neighbours": {"Ag": "8 O (4 at 2.37 and 4 at 2.98 Å) and 2 Cu at 2.93 Å", "Cu": "4 O at 1.95 Å and 2 Ag at 2.93 Å [CuO₄, with angles of 95 and 144°]", "P": "4 O at 1.55 Å", "O": "1 P at 1.55 Å, 1 Cu at 1.95 Å (P–O–Cu 127°) and 2 Ag at 2.37 and 2.98 Å"}, "shortest_distances_of_other_pairs_Å": {"Ag–P": 3.13}, "lowest_mixture_of_other_formulas": [{"formula": "Cu3(PO4)2", "space_group": "P-1", "share_of_atoms": 0.619, "formation_energy_eV_per_atom": -1.667, "structure_is_from": "the Materials Project"}, {"formula": "Ag3PO4", "space_group": "C2/c", "share_of_atoms": 0.381, "formation_energy_eV_per_atom": -1.234, "structure_is_by_analogy": true}], "energy_above_that_mixture_meV_per_atom": 31}, "measured": ["Measured on CuAgPO4 (P21/c): volume 11.65 Å³/atom (293 K, diffraction)."], "notes_on_the_results": {"notes": ["Through its 8 O, Ag shares edges with 2 Cu and 4 P, and corners with 8 Ag and 4 Cu. Through its 4 O, Cu shares edges with 2 Ag, and corners with 4 Ag and 4 P. Through its 4 O, P shares edges with 4 Ag, and corners with 4 Cu.", "Another structure of this formula, a measured one (COD 4332531) in space group P2_1/c, lies 28 meV per atom below the crystal. That structure has a formation energy of −1.499 eV per atom and 11.8 Å³ per atom, and is listed with 28 atoms in its primitive cell. On its own mesh of k-points, that structure's gap is 1.0 eV in r²SCAN (a full calculation may find another magnetic order, and a gap that differs by about 1 eV).", "The Ag₃PO₄ in the mixture lies 12 meV per atom below a measured form, which is in space group P-43n (COD 1007043).", "Without a U, the gap in r²SCAN of a compound with moments on an open d shell can be several times too narrow."]}, "run_times": {"relaxation_and_ground_state": ["The learned potential PET-MAD, first guess at the structure, which DFT may not use (7 atoms): 9 s on 4 vCPUs (Intel Xeon).", "r²SCAN single point, 9 runs: from 6 s (7 atoms, 192 k-points, light settings) to 21 s (14 atoms, 96 k-points, spin-polarised, light settings) on 4 vCPUs (AMD EPYC), summing to 2.0 min.", "r²SCAN single point, 5 runs (spin-polarised): from 12 s (14 atoms, 108 k-points, light settings) to 25 s (28 atoms, 128 k-points) on 16 vCPUs (AMD EPYC), summing to 86 s.", "r²SCAN relaxation (7 atoms, 192 k-points, spin-polarised, 6 steps): 21 s on 4 vCPUs (AMD EPYC).", "r²SCAN single point with band energies, 3 runs (28 atoms, 128 k-points, spin-polarised): from 36 s (bands at 15 k-points) to 59 s (bands at 62 k-points) on 16 vCPUs (AMD EPYC), summing to 2.3 min.", "Together these used 69 vCPU-minutes."]}}